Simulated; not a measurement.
{"formula": "PtCu5", "space_group": "Cm", "property": "plasma frequency and Fermi velocity", "method": {"name": "r²SCAN", "program": "The DFT code and BoltzTraP2 26.3.1", "known_error": "In our tests on 28 metals, its plasma frequencies missed the measured ones by 13% in the median and were mostly too high, most of all in the magnets Fe and FeSn, at 1.7 and 2.6 times the measured."}, "notes": ["BoltzTraP2 interpolated the bands from 1926 irreducible k-points. The sums over the Fermi surface are at 300 K, without spin–orbit coupling. The plasma frequency is Drude's, unscreened. All electrons are taken to have one mean free path λ, which isn't calculated. Correlations that make electrons heavier are left out."], "caution": "The crystal's structure or ground state is in some doubt; see the notes after the results.", "structure": {"cell": {"a": 9.464, "b": 2.696, "c": 6.01, "beta": 106.81}, "sites": [["Pt", "2a", 0, 0, 0], ["Cu", "2a", 0.0434, 0, 0.5851], ["Cu", "2a", 0.329, 0, 0.6553], ["Cu", "2a", 0.3723, 0, 0.2606], ["Cu", "2a", 0.6677, 0, 0.3409], ["Cu", "2a", 0.7135, 0, 0.9147]], "relaxed_in": "r²SCAN", "starting_structure": "a calculated one from the Alexandria database"}, "values": {"plasma_frequency_eV": 6.59, "rms_fermi_velocity_1e5_m_per_s": 7.92, "resistivity_times_mean_free_path_1e-16_ohm_m2": 9.25, "lowest_plasma_frequency_eV": 6.26, "highest_plasma_frequency_eV": 6.88, "resistivity_times_mean_free_path_along_best_axis_1e-16_ohm_m2": 8.74, "resistivity_times_mean_free_path_along_worst_axis_1e-16_ohm_m2": 9.54}, "ground_state": {"method": "r²SCAN", "program": "dft", "energy_above_hull_meV_per_atom": 44, "magnetic_order": "none"}, "notes_on_the_results": {"notes": ["The plasma frequency is 6.88 eV at 16° from a, 6.61 at 16° from the normal to the ab plane and 6.26 along b, with a root mean square of 6.59. On their own k-mesh, these sums have 0.32 states per eV and atom at the Fermi level.", "The resistivity times λ is 8.74 × 10⁻¹⁶ Ω m² at 3° from [10−1], 9.51 at 24° from the normal to the ab plane and 9.54 along b, with a harmonic mean of 9.25.", "The remaining notes are on the crystal's structure and ground state.", "Another structure of this formula, one from Alexandria in space group Cmmm, lies 35 meV per atom below the crystal."]}, "run_times": {"this_property": ["r²SCAN single point with band energies (6 atoms, 750 k-points, bands at 264 k-points): 29 s on 4 vCPUs (Intel Xeon).", "r²SCAN single point with band energies, 5 runs (6 atoms, 750 k-points): from 19 s (bands at 320 k-points) to 35 s (bands at 963 k-points) on 16 vCPUs (Intel Xeon), summing to 2.1 min.", "BoltzTraP2, band interpolation and Boltzmann transport, 3 runs (6 atoms, 5 bands): from 10 s (264 irreducible k-points) to 26 s (1,926 irreducible k-points) on 4 vCPUs (AMD EPYC), summing to 48 s.", "Together these used 39 vCPU-minutes."]}}